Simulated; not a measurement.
{"material": "amorphous Ta₀.₈Hf₀.₂O₂.₄ on Si", "family": "amorphous insulators on silicon, germanium and other cubic channels", "design": {"channel": "Si", "host": "Ta", "guest": "Hf", "share": 0.2, "nitrogen": 0}, "what": "one cell of amorphous Ta₀.₈Hf₀.₂O₂.₄", "formula": "Hf6Ta24O72", "method": "Quenched from the melt with the learned potential PET-MAD, which also gave the vibrations, and relaxed with its cell in r²SCAN (our DFT code). The gap with vibrations is from one snapshot, so its difference from the gap at rest is noisy. A gap is at Γ. It passes over one filled level for every 20 anions, and up to as many empty ones that are spread over fewer than ten atoms. The optical permittivity is from r²SCAN in VASP.", "check_against_measurements": {"summary": "This method failed its check, against internal photoemission from one group on 12 channels and photoemission from seven groups on silicon. Between channels, a change in the insulator's conduction edge over the channel's valence edge was 0.68 eV off (root mean square), where 0.5 was allowed and predicting no change gives 0.70. A change of insulator was 0.69 eV off for electrons, against 0.64, and 0.87 for holes, against 0.92. Without silica, both were about twice as far off as predicting no change. Against internal photoemission, the conduction edges of insulators other than silica lay 0.5 eV too low on silicon, on average, and 0.5 eV too high on germanium. Barriers for holes were 0.7 eV too high on average, and Al₂O₃'s and HfO₂'s on silicon 0.9 to 2.3 eV too high. Nine of the alloy channels weren't compared, SiGe among them. The channel's gap, which the barrier for electrons subtracts, is unchecked, as are the density, the permittivity and the bonds.", "properties": {}}, "caveats": ["By our own rule, a cell is partly crystallised if its cations' strongest Bragg peak is over half a perfect crystal's. Glassy ones have 0.15 to 0.4 of it, and some lie between.", "The hybrid's gaps of these glasses can miss those of real films by about 2 eV either way. Silica's is 9.9 eV against a measured 8.9 (Afanas'ev and Stesmans, 2000)."], "quench_ps": 13.8, "partly_crystallised": false, "density_g_cm3": 7.433, "optical_permittivity_zz": 3.991, "gap_ev": {"r2scan": 3.894, "hse06": 4.971, "dielectric_dependent_pbe0": 5.745, "dielectric_dependent_pbe0_with_vibrations": 5.448}, "cations": {"Hf": {"anions_around": 6.5, "median_bond_angstrom": 2.11}, "Ta": {"anions_around": 5.583, "median_bond_angstrom": 1.96}}, "largest_force_left_ev_angstrom": 0.05, "structure_from_learned_potential": {"lattice_angstrom": [[11.39, 0.0, 0.0], [0.0, 11.39, 0.0], [0.0, 0.0, 11.39]], "sites_fractional": [["O", 0.6323, 0.6666, 0.8525], ["O", 0.1526, 0.3212, 0.4891], ["O", 0.6815, 0.7014, 0.4723], ["O", 0.1922, 0.8754, 0.9516], ["Ta", 0.6951, 0.0077, 0.6104], ["Ta", 0.4746, 0.051, 0.4497], ["O", 0.1116, 0.6053, 0.6678], ["Ta", 0.9675, 0.957, 0.5609], ["O", 0.9595, 0.7505, 0.0979], ["O", 0.8202, 0.3101, 0.5247], ["Ta", 0.2596, 0.5815, 0.7664], ["O", 0.0491, 0.7143, 0.3107], ["O", 0.7059, 0.4642, 0.9208], ["O", 0.8532, 0.5788, 0.312], ["O", 0.526, 0.169, 0.0839], ["Ta", 0.4152, 0.8859, 0.1673], ["Ta", 0.8196, 0.2236, 0.2249], ["Ta", 0.1327, 0.8525, 0.3253], ["O", 0.5639, 0.5963, 0.6483], ["Ta", 0.576, 0.0384, 0.9841], ["O", 0.6485, 0.3962, 0.7075], ["O", 0.0215, 0.1504, 0.807], ["O", 0.6758, 0.28, 0.2734], ["Hf", 0.3578, 0.8595, 0.8821], ["O", 0.943, 0.9936, 0.9594], ["O", 0.597, 0.6217, 0.0871], ["O", 0.4547, 0.97, 0.3027], ["O", 0.9068, 0.5237, 0.8208], ["O", 0.8113, 0.0651, 0.1921], ["O", 0.4351, 0.277, 0.6398], ["O", 0.624, 0.1485, 0.4926], ["O", 0.5196, 0.1326, 0.8572], ["O", 0.0348, 0.9469, 0.1765], ["Hf", 0.4709, 0.5343, 0.5013], ["O", 0.2366, 0.2015, 0.6853], ["O", 0.4469, 0.7048, 0.4844], ["O", 0.1482, 0.1315, 0.0023], ["O", 0.25, 0.8848, 0.2069], ["O", 0.3311, 0.2121, 0.8844], ["O", 0.7595, 0.8138, 0.0184], ["O", 0.3707, 0.3905, 0.4477], ["Ta", 0.2834, 0.3462, 0.5952], ["Ta", 0.3986, 0.1349, 0.736], ["Hf", 0.2686, 0.8754, 0.6147], ["O", 0.1044, 0.9227, 0.6466], ["O", 0.269, 0.3399, 0.0394], ["O", 0.9965, 0.374, 0.6395], ["Ta", 0.9555, 0.6161, 0.1858], ["O", 0.2245, 0.8132, 0.454], ["Ta", 0.1757, 0.4753, 0.0418], ["Ta", 0.6112, 0.7611, 0.9851], ["O", 0.5023, 0.5246, 0.3188], ["O", 0.8808, 0.5261, 0.0707], ["O", 0.4389, 0.8267, 0.6847], ["O", 0.9432, 0.2603, 0.3332], ["O", 0.3282, 0.5182, 0.6136], ["O", 0.0454, 0.9645, 0.4081], ["O", 0.0874, 0.5123, 0.1749], ["Ta", 0.8574, 0.4138, 0.9462], ["Hf", 0.1556, 0.2507, 0.8582], ["O", 0.548, 0.8946, 0.886], ["O", 0.8507, 0.2986, 0.0876], ["O", 0.0014, 0.1328, 0.5558], ["Hf", 0.5123, 0.3348, 0.3203], ["O", 0.8782, 0.5802, 0.5474], ["O", 0.3325, 0.017, 0.5232], ["O", 0.3097, 0.5582, 0.1098], ["O", 0.2166, 0.4043, 0.7557], ["Ta", 0.5804, 0.5105, 0.8104], ["O", 0.8656, 0.9907, 0.7087], ["O", 0.4149, 0.5635, 0.8254], ["O", 0.7321, 0.0647, 0.9443], ["O", 0.585, 0.9131, 0.1106], ["O", 0.4658, 0.3862, 0.1496], ["O", 0.437, 0.1865, 0.3616], ["O", 0.8232, 0.8132, 0.2922], ["Ta", 0.5607, 0.7681, 0.5921], ["O", 0.8414, 0.2704, 0.86], ["O", 0.0571, 0.3777, 0.9527], ["Ta", 0.6741, 0.2862, 0.5843], ["O", 0.437, 0.734, 0.2405], ["Ta", 0.9906, 0.2758, 0.4964], ["O", 0.5054, 0.3827, 0.9063], ["O", 0.3889, 0.9817, 0.0246], ["O", 0.2612, 0.7498, 0.7615], ["O", 0.1796, 0.5796, 0.9149], ["O", 0.7279, 0.1559, 0.6987], ["Ta", 0.0948, 0.9829, 0.0234], ["Ta", 0.8318, 0.7047, 0.4244], ["Ta", 0.4327, 0.2867, 0.0088], ["Ta", 0.8648, 0.1061, 0.8345], ["O", 0.6835, 0.8551, 0.6762], ["Hf", 0.8566, 0.8954, 0.1436], ["O", 0.5954, 0.3933, 0.4771], ["O", 0.3126, 0.992, 0.7665], ["O", 0.4291, 0.7579, 0.0184], ["O", 0.5168, 0.0565, 0.6465], ["O", 0.8086, 0.0044, 0.4942], ["Ta", 0.4593, 0.5879, 0.171], ["O", 0.923, 0.8007, 0.5283], ["Ta", 0.9693, 0.5298, 0.6702], ["O", 0.5815, 0.9183, 0.492]]}, "structure_after_r2scan": {"lattice_angstrom": [[11.492, -0.022, -0.178], [-0.022, 11.384, 0.478], [-0.178, 0.478, 11.236]], "sites_fractional": [["O", 0.643, 0.6571, 0.8468], ["O", 0.1616, 0.307, 0.4821], ["O", 0.7016, 0.717, 0.4618], ["O", 0.1851, 0.8413, 0.9711], ["Ta", 0.7003, 0.0078, 0.6212], ["Ta", 0.4722, 0.058, 0.4695], ["O", 0.1173, 0.6131, 0.6608], ["Ta", 0.9638, 0.9523, 0.5756], ["O", 0.9761, 0.7936, 0.083], ["O", 0.834, 0.3173, 0.5403], ["Ta", 0.2674, 0.5764, 0.7538], ["O", 0.0315, 0.7328, 0.318], ["O", 0.7071, 0.456, 0.9236], ["O", 0.8444, 0.6118, 0.2665], ["O", 0.5132, 0.1554, 0.0803], ["Ta", 0.4072, 0.8932, 0.2006], ["Ta", 0.8183, 0.2418, 0.2333], ["Ta", 0.1122, 0.8724, 0.3322], ["O", 0.5684, 0.5976, 0.6395], ["Ta", 0.5703, 0.0207, 0.9971], ["O", 0.6501, 0.3897, 0.7104], ["O", 0.0141, 0.1637, 0.8087], ["O", 0.6766, 0.2936, 0.2795], ["Hf", 0.3418, 0.8388, 0.9073], ["O", 0.9476, 0.9996, 0.9724], ["O", 0.6012, 0.5986, 0.0978], ["O", 0.4139, 0.9604, 0.3451], ["O", 0.894, 0.5078, 0.7854], ["O", 0.8061, 0.092, 0.1885], ["O", 0.4315, 0.2715, 0.6455], ["O", 0.6248, 0.1629, 0.5026], ["O", 0.5255, 0.1078, 0.8548], ["O", 0.017, 0.9694, 0.1936], ["Hf", 0.4728, 0.5343, 0.495], ["O", 0.2328, 0.1981, 0.6978], ["O", 0.4733, 0.7014, 0.4478], ["O", 0.1574, 0.0989, 0.9938], ["O", 0.2226, 0.9076, 0.1991], ["O", 0.3426, 0.1977, 0.8881], ["O", 0.7448, 0.8025, 0.044], ["O", 0.3744, 0.3858, 0.4493], ["Ta", 0.2834, 0.3448, 0.5944], ["Ta", 0.3976, 0.1224, 0.7388], ["Hf", 0.2657, 0.8861, 0.6186], ["O", 0.0998, 0.9109, 0.6645], ["O", 0.2575, 0.3288, 0.0236], ["O", 0.0276, 0.3819, 0.6315], ["Ta", 0.9539, 0.6401, 0.1494], ["O", 0.2221, 0.8328, 0.4564], ["Ta", 0.1618, 0.4684, 0.035], ["Ta", 0.6148, 0.7318, 0.9812], ["O", 0.4887, 0.525, 0.3105], ["O", 0.8981, 0.5632, 0.0198], ["O", 0.435, 0.8302, 0.6212], ["O", 0.9439, 0.2608, 0.3438], ["O", 0.3242, 0.5212, 0.5987], ["O", 0.0394, 0.9795, 0.4229], ["O", 0.0817, 0.5308, 0.1621], ["Ta", 0.8619, 0.4156, 0.9384], ["Hf", 0.1661, 0.2434, 0.8641], ["O", 0.5414, 0.8788, 0.9089], ["O", 0.8602, 0.3404, 0.1054], ["O", 0.0044, 0.1291, 0.5757], ["Hf", 0.515, 0.3395, 0.3248], ["O", 0.9012, 0.5735, 0.5043], ["O", 0.3284, 0.0506, 0.552], ["O", 0.3, 0.5318, 0.1086], ["O", 0.2303, 0.4008, 0.759], ["Ta", 0.5848, 0.5034, 0.8039], ["O", 0.8638, 0.9833, 0.7247], ["O", 0.4223, 0.5538, 0.8136], ["O", 0.7313, 0.0363, 0.9736], ["O", 0.5656, 0.9186, 0.1535], ["O", 0.4648, 0.3814, 0.1469], ["O", 0.443, 0.1847, 0.3558], ["O", 0.8225, 0.8487, 0.2832], ["Ta", 0.5708, 0.7729, 0.5628], ["O", 0.8351, 0.2593, 0.8906], ["O", 0.0504, 0.3717, 0.9474], ["Ta", 0.6859, 0.2902, 0.5896], ["O", 0.4009, 0.7298, 0.2222], ["Ta", 0.0, 0.2731, 0.5039], ["O", 0.5093, 0.3698, 0.9022], ["O", 0.3807, 0.9581, 0.0362], ["O", 0.2811, 0.7464, 0.7614], ["O", 0.1832, 0.572, 0.903], ["O", 0.7338, 0.1532, 0.7118], ["Ta", 0.1041, 0.9544, 0.0495], ["Ta", 0.8452, 0.7213, 0.3986], ["Ta", 0.4271, 0.2856, 0.0137], ["Ta", 0.87, 0.1048, 0.8446], ["O", 0.6799, 0.8478, 0.6764], ["Hf", 0.8431, 0.9322, 0.1222], ["O", 0.6007, 0.4021, 0.4783], ["O", 0.3213, 0.973, 0.7786], ["O", 0.436, 0.7064, 0.001], ["O", 0.523, 0.0479, 0.6505], ["O", 0.8104, 0.0189, 0.5047], ["Ta", 0.4454, 0.5871, 0.1538], ["O", 0.9207, 0.8019, 0.5293], ["Ta", 0.9782, 0.5328, 0.6461], ["O", 0.5974, 0.938, 0.4804]]}, "run_times": ["r²SCAN and HSE06 on the channel's crystal in our DFT code (8 atoms): 26 s on 16 vCPUs (Intel Xeon).", "melt, quench and vibrations of the glass with PET-MAD, 6 runs (102 atoms): 1,448 to 2,273 s each on 4 vCPUs (AMD EPYC).", "r²SCAN relaxation of the glass in our DFT code, 6 runs (102 atoms): 154 to 651 s each on 16 vCPUs (AMD EPYC, Intel Xeon).", "levels of the glass in our DFT code, once with HSE06 and twice with dielectric-dependent PBE0, 6 runs (102 atoms): 283 to 591 s each on 16 vCPUs (AMD EPYC, Intel Xeon).", "melt and quench of the insulator on the channel with PET-MAD, 10 runs (206 atoms): 830 to 1,668 s each on 16 vCPUs (AMD EPYC, Intel Xeon).", "r²SCAN relaxation of the stack in our DFT code, 10 runs (206 atoms): 99 to 617 s each on 16 vCPUs (AMD EPYC, Intel Xeon)."]}